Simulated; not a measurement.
{"formula": "MgGa4O7", "space_group": "C2/c", "property": "Seebeck coefficient against doping and temperature", "of": {"carriers": "electrons"}, "method": {"name": "Boltzmann equation at a constant relaxation time, on r²SCAN's bands with spin–orbit coupling", "program": "The DFT code and BoltzTraP2 26.3.1", "known_error": "In our only tests with gaps over 1 eV in r²SCAN, on three oxides and TiCoSb, whose gaps reach 2.2 eV, it fell short of all 14 measured coefficients, typically by a third."}, "notes": ["BoltzTraP2 interpolated the bands from 108 k-points that symmetry leaves distinct, and misses further points near the edges by about 2 meV.", "Each mass is that of one parabolic band with as many electrons and the same conductivity or Seebeck coefficient.", "The values without an axis are for grains of all orientations side by side. In so low a symmetry the axes are the conductivity's principal ones, which are found anew at each doping and temperature.", "While one sign of carrier conducts, the coefficient depends on how the relaxation time changes with energy, and not on its length. The second set of values has scattering in proportion to the density of states, which in doped crystals missed measurements by more, nearly always falling short, and sometimes had the wrong sign.", "The highest power factor is sought among the dopings of 10¹⁷ to 10²¹ per cm³ that give the coefficient the carriers' own sign, and leave the Fermi level within 0.5 eV of the gap.", "Doping only moves the Fermi level in the static crystal's bands, which is crude at 10²¹ per cm³. Phonon drag and polarons are left out, and whether the crystal can be so doped or so heated isn't calculated.", "The remaining notes are on the crystal's structure and ground state.", "The gap in r²SCAN is typically 20 to 30% too narrow, by our tests."], "caution": "Some of these results are doubtful; see the notes after them.", "structure": {"cell": {"a": 12.581, "b": 8.856, "c": 5.471, "beta": 104.97}, "sites": [["Mg", "4e", 0, 0.2194, 0.25], ["Ga", "8f", 0.1212, 0.4359, 0.7133], ["Ga", "8f", 0.1465, 0.0836, 0.8319], ["O", "4e", 0, 0.4541, 0.25], ["O", "8f", 0.1014, 0.2414, 0.6141], ["O", "8f", 0.1053, 0.0849, 0.1302], ["O", "8f", 0.1994, 0.4364, 0.0553]], "relaxed_in": "r²SCAN", "starting_structure": "a guess, made by putting other elements into another crystal's structure, and relaxing or resizing it with learned potentials"}, "values": {"net_doping_per_cm3": [1e+18, 1e+19, 1e+20, 1e+21], "seebeck_coefficient_microvolt_per_K": {"300 K": [-351, -166, -47, null], "600 K": [-441, -248, -90, null], "900 K": [-495, -300, -127, null]}, "seebeck_coefficient_with_scattering_by_density_of_states_microvolt_per_K": {"300 K": [-302, -127, -28, null], "600 K": [-392, -202, -57, null], "900 K": [-444, -250, -85, null]}, "seebeck_coefficient_by_axis_microvolt_per_K": {"best conducting": {"300 K": [-351, -166, -47, null], "600 K": [-441, -248, -90, null], "900 K": [-495, -300, -126, null]}, "second": {"300 K": [-351, -167, -47, null], "600 K": [-442, -248, -91, null], "900 K": [-496, -300, -127, null]}, "third": {"300 K": [-351, -166, -47, null], "600 K": [-441, -248, -90, null], "900 K": [-495, -300, -126, null]}}, "conductivity_over_relaxation_time_1e18_per_ohm_m_s": {"300 K": [0.084, 0.83, 7.7, null], "600 K": [0.081, 0.8, 7.5, null], "900 K": [0.078, 0.78, 7.4, null]}, "conductivity_over_relaxation_time_by_axis_1e18_per_ohm_m_s": {"best conducting": {"300 K": [0.086, 0.85, 7.9, null], "600 K": [0.084, 0.83, 7.8, null], "900 K": [0.081, 0.8, 7.6, null]}, "second": {"300 K": [0.083, 0.82, 7.6, null], "600 K": [0.08, 0.8, 7.5, null], "900 K": [0.078, 0.77, 7.4, null]}, "third": {"300 K": [0.082, 0.81, 7.4, null], "600 K": [0.079, 0.78, 7.3, null], "900 K": [0.076, 0.76, 7.2, null]}}, "fermi_level_above_the_conduction_band_bottom_eV": {"300 K": [-0.04, 0.04, 0.22, null], "600 K": [-0.13, 0.0, 0.21, null], "900 K": [-0.25, -0.06, 0.2, null]}, "conductivity_mass_in_electron_masses": {"300 K": [0.34, 0.34, 0.37, null], "600 K": [0.35, 0.35, 0.37, null], "900 K": [0.36, 0.36, 0.38, null]}, "seebeck_mass_in_electron_masses": {"300 K": [0.33, 0.33, 0.34, null], "600 K": [0.33, 0.33, 0.34, null], "900 K": [0.34, 0.34, 0.35, null]}, "highest_power_factor_over_relaxation_time_1e10_W_per_m_K2_s": {"300 K": 2.4, "600 K": 6.6, "900 K": 12}, "doping_at_that_power_factor_per_cm3": {"300 K": 2e+19, "600 K": 5e+19, "900 K": 9e+19}, "seebeck_coefficient_at_that_power_factor_microvolt_per_K": {"300 K": -130, "600 K": -132, "900 K": -134}, "gap_of_these_bands_eV": 3.36}, "ground_state": {"method": "r²SCAN", "program": "dft", "energy_above_hull_meV_per_atom": 41, "magnetic_order": "none"}, "notes_on_the_results": {"notes": ["The bands have a gap of 3.36 eV, against a gap of 3.36 eV without spin–orbit coupling.", "Within 0.3 eV of their bottom, the conduction bands have minima at Γ (one valley).", "A null Seebeck coefficient at one doping is where the Fermi level would lie over 0.5 eV beyond the gap, which wasn't calculated."]}, "run_times": {"this_property": ["r²SCAN+SOC single point with band energies, 3 runs (24 atoms, 36 k-points): from 25 s (bands at 32 k-points) to 38 s (bands at 56 k-points) on 16 vCPUs (AMD EPYC), summing to 98 s.", "BoltzTraP2, band interpolation and Boltzmann transport (24 atoms, 15 bands, 108 irreducible k-points): 5 s on 4 vCPUs (Intel Xeon).", "BoltzTraP2, band interpolation and search for valleys (24 atoms, 15 bands, 108 irreducible k-points): 2 s on 4 vCPUs (Intel Xeon).", "Together these used 27 vCPU-minutes."]}}